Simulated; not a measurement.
{"formula": "Sc3Pd2Si3", "space_group": "Cmcm", "property": "plasma frequency and Fermi velocity", "method": {"name": "r²SCAN", "program": "The DFT code and BoltzTraP2 26.3.1", "known_error": "In our tests on 28 metals, its plasma frequencies missed the measured ones by 13% in the median and were mostly too high, most of all in the magnets Fe and FeSn, at 1.7 and 2.6 times the measured."}, "notes": ["BoltzTraP2 interpolated the bands from 380 irreducible k-points. The sums over the Fermi surface are at 300 K, without spin–orbit coupling. The plasma frequency is Drude's, unscreened. All electrons are taken to have one mean free path λ, which isn't calculated. Correlations that make electrons heavier are left out."], "values": {"plasma_frequency_eV": 2.58, "rms_fermi_velocity_1e5_m_per_s": 3.43, "resistivity_times_mean_free_path_1e-16_ohm_m2": 27.6, "lowest_plasma_frequency_eV": 1.47, "highest_plasma_frequency_eV": 3.0, "resistivity_times_mean_free_path_along_best_axis_1e-16_ohm_m2": 21.0, "resistivity_times_mean_free_path_along_worst_axis_1e-16_ohm_m2": 69.9}, "structure": {"cell": {"a": 4.056, "b": 10.133, "c": 13.256}, "sites": [["Sc", "4c", 0, 0.1459, 0.25], ["Sc", "8f", 0, 0.4227, 0.1132], ["Pd", "8f", 0, 0.2852, 0.5923], ["Si", "4c", 0, 0.853, 0.25], ["Si", "8f", 0, 0.1027, 0.0418]], "relaxed_in": "r²SCAN", "starting_structure": "a calculated one from the Open Quantum Materials Database"}, "ground_state": {"method": "r²SCAN", "program": "dft", "energy_above_hull_meV_per_atom": 5, "magnetic_order": "none"}, "notes_on_the_results": {"notes": ["The plasma frequency is 3.00 eV along a, 2.98 along b and 1.47 along c, with a root mean square of 2.58. On their own k-mesh, these sums have 0.37 states per eV and atom at the Fermi level.", "The resistivity times λ is 21.0 × 10⁻¹⁶ Ω m² along a, 21.4 along b and 69.9 along c, with a harmonic mean of 27.6."]}, "run_times": {"this_property": ["r²SCAN single point with band energies, 5 runs (16 atoms, 160 k-points): from 11 s (bands at 60 k-points) to 45 s (bands at 320 k-points) on 16 vCPUs, summing to 2.4 min.", "BoltzTraP2, band interpolation and Boltzmann transport, 3 runs (16 atoms, 10 bands): from 3 s (60 irreducible k-points) to 3 s (380 irreducible k-points) on 4 vCPUs (Intel Xeon), summing to 9 s.", "Together these used 39 vCPU-minutes."]}}